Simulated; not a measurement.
{"formula": "Ti2MnRh", "space_group": "Fm-3m", "property": "orbital make-up of the electronic states", "method": {"name": "r²SCAN, with Löwdin's projections of the states", "program": "our DFT code", "known_error": "In our tests on 61 crystals, our DFT code and VASP agreed within 0.05 eV on a centre and 1 point on a share nine times in ten, but another choice of orbitals often changes a share by 10 to 60% of itself, and typically moves a centre by 0.1 eV, or by 0.3 for an early metal's d and 0.7 for a metal's p."}, "notes": ["Our DFT code projects the states on free atoms' orbitals, made orthogonal by Löwdin's method, and our own script averages over energy, so counts and shares are approximate.", "A shell's centre is the mean energy of the middle 80% of its filled states, over all its element's atoms, and its marks are the means around their 10% and 90% points. Its count includes its share of the bonds, so a formally empty shell has one too.", "Energies are from the Fermi level, and states are counted down to −12 eV, or −17 for Ti 3d. A shell may have gaps between its marks, so its centre is a mean and needn't be a level. Weight in a distant band can pull a mark far out, and the centre too.", "Densities of states are of both spins, and are converged to about 5%, except beside narrow peaks and in dips. Those at the Fermi level are averaged over about 0.1 eV, so beside a steep edge they take in its tail.", "The rest of the states lies in shells that aren't named, such as most elements' outer s, or in no orbital, as between the atoms. Most metals' empty p shells aren't projected on, so their neighbours' counts and shares take in part of that weight."], "structure": {"cell": {"a": 6.047}, "sites": [["Ti", "8c", 0.25, 0.25, 0.25], ["Mn", "4a", 0, 0, 0], ["Rh", "4b", 0.5, 0.5, 0.5]], "relaxed_in": "r²SCAN", "starting_structure": "a calculated one from the Open Quantum Materials Database"}, "values": {"filled_shells": {"Ti 3d": {"electrons_per_atom": 2.8, "centre_eV": -2.47, "lower_mark_eV": -4.6, "upper_mark_eV": -1.0}, "Mn 3d": {"electrons_per_atom": 6.1, "centre_eV": -1.53, "lower_mark_eV": -3.4, "upper_mark_eV": -1.0}, "Rh 4d": {"electrons_per_atom": 8.2, "centre_eV": -3.99, "lower_mark_eV": -4.8, "upper_mark_eV": -2.4}}, "states_at_the_fermi_level_per_eV_per_atom": 0.24, "mean_states_per_eV_per_atom_in_ranges_from_the_fermi_level": {"−1.5 to 0 eV": 1.06, "−0.3 to 0 eV": 0.15, "0 to 0.3 eV": 0.43, "0 to 1.5 eV": 1.35}, "shares_at_the_fermi_level_percent": {"Ti 3d": 47, "Mn 3d": 21, "Rh 4d": 9, "the rest": 23}, "states_at_the_fermi_level_per_eV_per_atom_of_its_element": {"Ti 3d": 0.22, "Mn 3d": 0.2, "Rh 4d": 0.084}}, "ground_state": {"method": "r²SCAN", "program": "our DFT code", "energy_above_hull_meV_per_atom": 52, "magnetic_order": "none"}, "notes_on_the_results": {"notes": ["Within 1.5 eV of the Fermi level the density of states, per eV and atom and averaged over about 0.1 eV, is highest (2.86) at −1.45 eV. It stays above half of that from −1.73 to −0.93 eV, which reaches beyond those 1.5 eV. Within 1.5 eV of the Fermi level it is lowest (0.13) at −0.30 eV.", "The remaining notes are on the crystal's structure and ground state.", "The crystal lies 52 meV per atom above another structure of this formula, one from OQMD in space group P4/mmm."]}, "run_times": {"this_property": ["Our DFT code, r²SCAN single point with density of states (4 atoms, 10×10×10 k-mesh, 19×19×19 k-mesh for the density of states): 16 s on 4 vCPUs (Intel Xeon)."]}}